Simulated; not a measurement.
{"formula": "CoSbP", "space_group": "Pbca", "property": "spin–orbit splittings at the band edges", "method": {"name": "r²SCAN with spin–orbit coupling", "program": "dft", "known_error": "In our tests on 11 semiconductors with no atom heavier than tellurium, r²SCAN's split-off energies were typically 5% under the measured ones (in Carrier and Wei, arXiv:cond-mat/0403409), while its gaps are usually too narrow, and its spin splittings have had only one test against measurement (Sakano et al., arXiv:1205.3005)."}, "notes": ["The bands, and so the gap, were made self-consistent with spin–orbit coupling, with no atom moved.", "The crystal has an inversion, which with time reversal keeps every level twofold, so no band's spins are split.", "Coordinates of k are in the reciprocal axes of the conventional cell.", "The remaining notes are on the crystal's structure and ground state.", "r²SCAN puts the magnetic metals Cr, Fe and Co too low in energy beside many of their compounds, so one that has been made can seem unstable, most of all where that element is among its competing phases."], "caution": "The crystal's structure or ground state is in some doubt; see the notes after the results.", "values": {"r²SCAN_gap_without_the_coupling_eV": 0.51, "r²SCAN_gap_with_the_coupling_eV": 0.5, "valence_top_at": "near k = (0, 0.23, 0.23)", "conduction_bottom_at": "Γ", "valence_spin_splitting_meV": 0, "valence_spin_splitting_coefficient_α_eV_Å": 0, "conduction_spin_splitting_meV": 0, "conduction_spin_splitting_coefficient_α_eV_Å": 0}, "structure": {"cell": {"a": 5.939, "b": 5.973, "c": 10.941}, "sites": [["Co", "8c", 0.0149, 0.1168, 0.101], ["Sb", "8c", 0.1196, 0.0025, 0.3241], ["P", "8c", 0.1474, 0.7257, 0.5689]], "relaxed_in": "r²SCAN", "starting_structure": "a calculated one from the Alexandria database"}, "ground_state": {"method": "r²SCAN", "program": "dft", "energy_above_hull_meV_per_atom": 43, "magnetic_order": "none"}, "notes_on_the_results": {"notes": ["Without the coupling, neither edge is a threefold level that lies clear of the other bands, so no split-off energy is given.", "The remaining notes are on the crystal's structure and ground state.", "Without spin–orbit coupling, a narrow gap in r²SCAN of a compound of Sb, Te, Hg or Tl can be too wide as well as too narrow."]}, "run_times": {"this_property": ["r²SCAN+SOC single point with band energies (24 atoms, 48 k-points, with a search for the band edges over many further k-points): 42 s on 16 vCPUs (AMD EPYC)."]}}